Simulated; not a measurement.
{"formula": "TiPtSi", "space_group": "P-62m", "property": "magnetic ground state among collinear orders", "method": {"name": "r²SCAN", "program": "dft", "known_error": "On metals with no moment on V to Ni or in an f shell in our tests, it told rightly whether a magnet has a net moment or is an antiferromagnet in 4 of 7, gave moments to 7 of 18 that have no magnetic order, and made weak magnets' moments several times too large. Its competing phases and elements may have used any of our builds. Put on one zero, their energies agreed within 0.13 meV per atom in nine of ten, but about one magnetic run in fifty ended in another state."}, "notes": ["The moments are spins alone, and a site's is that within a sphere whose radius is about 0.4 of its atom's shortest bond.", "The values leave out spin–orbit coupling."], "caution": "Some of these results are doubtful; see the notes after them.", "structure": {"cell": {"a": 6.382, "c": 3.779}, "sites": [["Ti", "3f", 0.4149, 0, 0], ["Pt", "3g", 0.7395, 0, 0.5], ["Si", "1a", 0, 0, 0], ["Si", "2d", "1/3", "2/3", 0.5]], "relaxed_in": "r²SCAN", "starting_structure": "a calculated one from the Alexandria database"}, "values": {"magnetic_order": "antiferromagnetic", "kind_of_order_is_decided_in_this_method": false, "net_moment_μB_per_formula_unit": 0.0, "site_moments_μB": {"Ti": [0.14, -0.14]}, "list_of_orders": [{"order": "the ground state's order (spins opposed in 2/3 of the Ti–Ti pairs at 3.33 Å)", "energy_meV_per_magnetic_atom": -1.7}, {"order": "no moments", "energy_meV_per_magnetic_atom": 0}]}, "ground_state": {"method": "r²SCAN", "program": "dft", "energy_above_hull_meV_per_atom": 45}, "notes_on_the_results": {"notes": ["By their coarse meshes of k-points, the list's energies can be several meV off.", "The crystal lies 45 meV per atom above another structure of this formula, one from the Materials Project in space group Pnma.", "The magnetic order is undecided, since the lowest states are too close to rank with confidence. The values are for one of them. Spins are opposed in 2/3 of the Ti–Ti pairs at 3.33 Å and in none at 3.78 Å. The spins form (100) layers 0.9 to 2.3 Å apart, three up and three down. Only some starts reach its moments, and DFT often gives such a metal moments that the real one lacks, so this one's may not be real.", "This is the lowest state found from eight collinear starts. The list's distances and energies, per Ti, are from rougher runs with fewer k-points, on the structure relaxed from parallel spins. With the full k-points, and relaxed only where that promised a gain, this state lies 1.1 meV per Ti below the state without moments. Relaxing this order promised next to no gain, so its structure is the one to which the parallel start relaxed."]}}